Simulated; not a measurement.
{"formula": "Sr2Bi2O5", "space_group": "Pnma", "property": "electric field gradients and quadrupole couplings", "method": {"name": "r²SCAN", "program": "dft", "known_error": "In our tests on 74 crystals, 83 quadrupole couplings of various elements lay typically 10% from the measured ones, and within 25% four times in five, though small ones can be far off."}, "notes": ["The gradients are for atoms at rest. Vzz is the tensor's principal value of largest size. A coupling is the size of eQVzz/h, for the isotope's tabulated quadrupole moment Q (Stone, IAEA, INDC(NDS)-0833, 2021, and for Bi arXiv:2503.19488). A site's number counts its element's sites in the structure's order. The gradients are calculated with harder PAW data than usual, which can change the gradients at elements other than Bi by about a tenth.", "Spin–orbit coupling is left out, which can move the gradients at and beside Bi. In our tests it moved some heavy elements' by next to nothing, and Bi's in Bi₂Se₃ by over half."], "caution": "The crystal's structure or ground state is in some doubt; see the notes after the results.", "structure": {"cell": {"a": 14.385, "b": 6.185, "c": 7.671}, "sites": [["Sr", "4c", 0.0533, 0.25, 0.1233], ["Sr", "4c", 0.0661, 0.25, 0.6267], ["Bi", "4c", 0.3089, 0.25, 0.369], ["Bi", "4c", 0.3161, 0.25, 0.8836], ["O", "4c", 0.258, 0.25, 0.6282], ["O", "8d", 0.0864, 0.5102, 0.3674], ["O", "8d", 0.0929, 0.511, 0.882]], "relaxed_in": "r²SCAN", "starting_structure": "a calculated one from the Materials Project"}, "values": {"sites": {"Sr1": {"Vzz_1e21_V_per_m2": 8.18, "asymmetry": 0.38, "isotope": "87Sr", "quadrupole_coupling_size_MHz": 60.3, "highest_NQR_line_MHz": 9.94}, "Sr2": {"Vzz_1e21_V_per_m2": 3.15, "asymmetry": 0.41, "isotope": "87Sr", "quadrupole_coupling_size_MHz": 23.2, "highest_NQR_line_MHz": 3.81}, "Bi1": {"Vzz_1e21_V_per_m2": -55.5, "asymmetry": 0.53, "Vzz_axis": "at 51° to its shortest bond (to O)", "isotope": "209Bi", "quadrupole_coupling_size_MHz": 566, "highest_NQR_line_MHz": 92.2}, "Bi2": {"Vzz_1e21_V_per_m2": -55.2, "asymmetry": 0.63, "Vzz_axis": "at 51° to its shortest bond (to O)", "isotope": "209Bi", "quadrupole_coupling_size_MHz": 563, "highest_NQR_line_MHz": 90.7}, "O1": {"Vzz_1e21_V_per_m2": 9.06, "asymmetry": 0.32, "isotope": "17O", "quadrupole_coupling_size_MHz": 5.61, "highest_NQR_line_MHz": 1.65}, "O2": {"Vzz_1e21_V_per_m2": 7.73, "asymmetry": 0.16, "isotope": "17O", "quadrupole_coupling_size_MHz": 4.79, "highest_NQR_line_MHz": 1.43}, "O3": {"Vzz_1e21_V_per_m2": 7.7, "asymmetry": 0.2, "isotope": "17O", "quadrupole_coupling_size_MHz": 4.77, "highest_NQR_line_MHz": 1.42}}}, "ground_state": {"method": "r²SCAN", "program": "dft", "energy_above_hull_meV_per_atom": 0, "magnetic_order": "none"}, "notes_on_the_results": {"notes": ["By Löwdin's projections, Bi1's p orbital along the axis of Vzz holds 0.79 electrons, and the two across it 0.58 each on average; Bi2's p orbital along the axis of Vzz holds 0.79 electrons, and the two across it 0.58 each on average. These counts move charge from anions to cations, so they compare only between sites with like neighbours, and to about 0.03 electron. They can explain a change of tens of percent in a gradient, but no smaller one.", "The remaining notes are on the crystal's structure and ground state.", "Learned potentials relaxed some other structures of this formula and put them higher, and DFT didn't calculate them, so one may still be lower.", "Without spin–orbit coupling, a wide gap in r²SCAN of an oxide of Bi is typically within about 10% of the measured edge of absorption."]}, "run_times": {"this_property": ["r²SCAN single point with electric field gradients (36 atoms, 60 k-points, 800 eV cutoff): 34 s on 16 vCPUs (AMD EPYC).", "r²SCAN single point (36 atoms, 60 k-points): 22 s on 16 vCPUs (AMD EPYC).", "Together these used 15 vCPU-minutes."]}}